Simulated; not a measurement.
{"formula": "La2CrN3", "space_group": "Immm", "property": "magnetic ground state among collinear orders", "method": {"name": "r²SCAN", "program": "dft", "known_error": "On metals of V to Ni other than oxides and halides in our tests, it told rightly whether a magnet has a net moment or is an antiferromagnet in 82 of 96, made strong magnets' net moments 14% too large on average, and gave moments to 13 of 22 that have no magnetic order. Its competing phases and elements may have used any of our builds. Put on one zero, their energies agreed within 0.13 meV per atom in nine of ten, but about one magnetic run in fifty ended in another state."}, "notes": ["The moments are spins alone, and a site's is that within a sphere whose radius is about 0.4 of its atom's shortest bond.", "A label such as N1 counts that element's sites, in the structure's order.", "Plain r²SCAN's moments in the antiferromagnetic metals that we tested were about right where the measured ones are large, but 1 to 2 μB too high where those are about 2 μB or less. Plain r²SCAN also gives moments, small or large, to many metals that have no magnetic order."], "caution": "Some of these results are doubtful; see the notes after them.", "structure": {"cell": {"a": 3.661, "b": 3.81, "c": 13.162}, "sites": [["La", "4i", 0, 0, 0.349], ["Cr", "2a", 0, 0, 0], ["N", "2d", 0.5, 0, 0.5], ["N", "4i", 0, 0, 0.16]], "relaxed_in": "r²SCAN", "starting_structure": "a guess, made by putting other elements into another crystal's structure, and relaxing or resizing it with learned potentials"}, "values": {"magnetic_order": "antiferromagnetic", "kind_of_order_is_decided_in_this_method": true, "net_moment_μB_per_formula_unit": 0.0, "site_moments_μB": {"Cr": [2.12, -2.12], "N1": [0.29, -0.29]}, "list_of_orders": [{"order": "the ground state's order (spins opposed in all of the Cr–Cr pairs at 3.69 Å, none at 3.81 Å and half at 7.08 Å)", "energy_meV_per_magnetic_atom": -166}, {"order": "spins opposed in none of the Cr–Cr pairs at 3.69 Å, none at 3.81 Å and all at 7.08 Å", "energy_meV_per_magnetic_atom": -9.3}, {"order": "parallel spins", "energy_meV_per_magnetic_atom": 0}, {"order": "spins opposed in all of the Cr–Cr pairs at 3.69 Å, all at 3.81 Å and half at 7.08 Å", "energy_meV_per_magnetic_atom": 50}]}, "ground_state": {"method": "r²SCAN", "program": "dft", "energy_above_hull_meV_per_atom": 43}, "notes_on_the_results": {"notes": ["By their coarse meshes of k-points, the list's energies can be several meV off.", "Another structure of this formula, one from Alexandria in space group Cmce, lies 23 meV per atom below the crystal.", "Spins are opposed in all of the Cr–Cr pairs at 3.66 Å and in none at 3.81 Å. The spins form alternating (101) layers, 3.5 Å apart. The pairs that N bridges at over 140° are Cr–N–Cr at 3.81 Å (180°), all parallel.", "This is the lowest state found from six collinear starts. The list's distances and energies, per Cr, are from rougher runs with fewer k-points, on the structure relaxed from parallel spins. With the two compared states relaxed and with the full k-points, this state lies 167 meV per Cr below parallel spins. The list leaves out further states, from +177 up."]}}